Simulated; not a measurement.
{"formula": "Hf2RhIr", "space_group": "Cmcm", "property": "electric field gradients and quadrupole couplings", "method": {"name": "r²SCAN", "program": "dft", "known_error": "These runs use's own PAW data, which differ from the ground state's."}, "notes": ["The gradients are for atoms at rest. Vzz is the tensor's principal value of largest size. A coupling is the size of eQVzz/h, for the isotope's tabulated quadrupole moment Q (Stone, IAEA, INDC(NDS)-0833, 2021). A site's number counts its element's sites in the structure's order.", "Spin–orbit coupling is left out, which can move the gradients at and beside Hf and Ir. In our tests it moved some heavy elements' by next to nothing, and Bi's in Bi₂Se₃ by over half."], "caution": "Some of these results are doubtful; see the notes after them.", "structure": {"cell": {"a": 3.345, "b": 19.7, "c": 4.317}, "sites": [["Hf", "4c", 0, 0.0611, 0.25], ["Hf", "4c", 0, 0.8044, 0.25], ["Rh", "4c", 0, 0.4443, 0.25], ["Ir", "4c", 0, 0.6676, 0.25]], "relaxed_in": "r²SCAN", "starting_structure": "a calculated one from the Open Quantum Materials Database"}, "values": {"sites": {"Hf1": {"Vzz_1e21_V_per_m2": 10.6, "asymmetry": 0.17, "isotope": "177Hf", "quadrupole_coupling_size_MHz": 862, "highest_NQR_line_MHz": 184}, "Hf2": {"Vzz_1e21_V_per_m2": -5.61, "asymmetry": 0.5, "isotope": "177Hf", "quadrupole_coupling_size_MHz": 457, "highest_NQR_line_MHz": 95.4}, "Rh": {"Vzz_1e21_V_per_m2": -7.67, "asymmetry": 0.73}, "Ir": {"Vzz_1e21_V_per_m2": 22.1, "asymmetry": 0.39, "Vzz_axis": "along a", "isotope": "191Ir", "quadrupole_coupling_size_MHz": 437, "highest_NQR_line_MHz": 224}}}, "ground_state": {"method": "r²SCAN", "program": "dft", "energy_above_hull_meV_per_atom": 0, "magnetic_order": "none"}, "notes_on_the_results": {"notes": ["By Löwdin's projections in the DFT code, Ir's d orbitals hold 8.01 electrons, and dxy + dx²−y² − (dxz + dyz)/2 − dz² is −0.03, with z along the axis of Vzz. These counts move charge from anions to cations, so they compare only between sites with like neighbours, and to about 0.03 electron. A positive imbalance makes Vzz more positive, but uneven p orbitals, which aren't counted, often outweigh it.", "The gradient at Ir is less sure than the known error says.", "At Hf1, Hf2 and Rh, a coarser mesh of k-points may change the gradient by up to a quarter, or by 0.04 × 10²¹ V/m² where it is small."]}, "run_times": {"this_property": ["r²SCAN single point with electric field gradients (8 atoms, 2,750 k-points): 35 s on 16 vCPUs (Intel Xeon).", "r²SCAN single point with electric field gradients on a coarser k-mesh as a check (8 atoms, 1,280 k-points): 67 s on 4 vCPUs (Intel Xeon).", "r²SCAN single point (8 atoms, 640 k-points): 45 s on 4 vCPUs (AMD EPYC).", "Together these used 17 vCPU-minutes."]}}